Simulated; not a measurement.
{"formula": "Pd8Ga2Sn", "space_group": "Immm", "property": "Mössbauer parameters", "of": {"nucleus": "119Sn"}, "method": {"name": "r²SCAN", "program": "dft", "known_error": "In our tests its isomer shifts missed 27 measured ones by 0.12 mm/s on average, and its splittings were typically a quarter off, and too large for tin(II)."}, "notes": ["The parameters are for atoms at rest. Velocities are for the γ ray of 23.87 keV. The splitting has the sign of eQVzz, for the excited level's tabulated quadrupole moment Q of −132 mb (Stone, IAEA, INDC(NDS)-0833, 2021).", "The isomer shift is against CaSnO₃ or SnO₂, from the density at the nucleus by a straight line that is fitted to the measured shifts of 27 sites. How well it ranks similar crystals hasn't been tested.", "Spin–orbit coupling is left out, which can move the gradients at and beside Sn. In our tests it moved some heavy elements' by next to nothing, and Bi's in Bi₂Se₃ by over half."], "values": {"sites": {"Sn": {"isomer_shift_mm_per_s": 1.49, "quadrupole_splitting_mm_per_s": 0.33, "Vzz_1e21_V_per_m2": -3.94, "asymmetry": 0.04, "Vzz_axis": "along c"}}}, "structure": {"cell": {"a": 4.067, "b": 6.927, "c": 12.133}, "sites": [["Pd", "4g", 0, 0.3031, 0], ["Pd", "4i", 0, 0, 0.1506], ["Pd", "8l", 0, 0.2229, 0.3361], ["Ga", "4j", 0.5, 0, 0.3161], ["Sn", "2b", 0, 0.5, 0.5]], "relaxed_in": "r²SCAN", "starting_structure": "a calculated one from the Alexandria database"}, "ground_state": {"method": "r²SCAN", "program": "dft", "energy_above_hull_meV_per_atom": 34, "magnetic_order": "none"}, "notes_on_the_results": {"notes": ["By Löwdin's projections, Sn's valence shell holds 1.34 s and 2.53 p electrons, of which the p orbital along the axis of Vzz holds 0.85 electrons, and the two across it 0.84 each on average. These counts move charge from anions to cations, so they compare only between sites with like neighbours, and to about 0.03 electron. In our tests an imbalance of under 0.2 electron followed the gradient poorly. In a few test crystals an s electron was worth about +3.6 mm/s of shift, and a p electron −0.4."]}, "run_times": {"this_property": ["r²SCAN single point with electric field gradients (11 atoms, 1,080 k-points): 27 s on 16 vCPUs (Intel Xeon).", "r²SCAN single point with electric field gradients (11 atoms, 480 k-points): 55 s on 4 vCPUs (Intel Xeon).", "r²SCAN single point (11 atoms, 480 k-points): 91 s on 4 vCPUs (Intel Xeon).", "Together these used 17 vCPU-minutes."]}}